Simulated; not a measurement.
{"series": "Core levels after adsorption of BCl3 on the bare (100) faces of cubic nitrides and carbides", "what_changes": "the compound", "about": "These values are gathered from the members' own records, and the series may have further members that aren't given here. A pair of members is compared in the methods that have both. The methods disagree on it if two put it in opposite orders, each by more than any stated margin, and it's otherwise too close to tell if one is within that margin. Signs are counted likewise. A percentage is null where the mean size is within the margin. Agreement between methods doesn't show that they're right.", "quantities": [{"quantity": "B 1s binding energy from the Fermi level, in eV", "methods_and_checks": ["Plane-wave PAW DFT in VASP 6.6.1, as the difference of total energies with and without a core hole, corrected on a surface for the hole's periodic images. Each functional takes the same structure, which r²SCAN+rVV10 in our DFT code relaxed, mostly from a learned potential's proposal. Each element's binding energies are tied to one measured line, so the functionals' agreement on their size shows little, and it's their changes between members that test them. The runs have a frozen core, and on our test molecules r²SCAN's 2p shifts of Al, Si, P and S were on average 6 to 7% larger than all-electron PySCF's, by up to 0.6 eV, and some metals' were off by as large a share or more. A small shift whose initial- and final-state parts nearly cancel can be off by a larger one. A member with unlike atoms of an element gives the sort that its note names. Unless the quantity names an element, that atom can be of another element from one member to the next, as the one that binds comes first. Outside metals each face has its own zero, its vacuum level, so a change of binding energy between faces includes that of their potentials, and spectra wouldn't show it as it stands. Members can differ in their site and coverage, and their own records have the known errors."], "members": [{"member": "bare TiN(100)", "note": "1s of B in BCl3, bonded to 3 Cl, and to N of the surface; its sort is unchecked against measurements", "r²SCAN": 192.93, "RPBE": 193.01, "PBEsol": 192.91}, {"member": "bare cubic TaN(100), distorted", "note": "1s of B in BCl3, bonded to 3 Cl, and to N of the surface; its own record has a doubt; its sort is unchecked against measurements. Here the slab is probably too thin or too distorted, so Ta's lines may be off by 0.8 eV, which can be most of a shift, and others are less sure.", "r²SCAN": 193.0, "RPBE": 193.12, "PBEsol": 192.99}], "agreement": {"margin": 0.1, "all methods": {"on_each_member's_sign": {"agree": 2, "disagree": 0}, "on_each_pair's_order": {"agree": 0, "disagree": 0, "too_close_to_tell": 1}}, "RPBE against r²SCAN": {"on_each_member's_sign": {"agree": 2, "disagree": 0}, "on_each_pair's_order": {"agree": 0, "disagree": 0, "too_close_to_tell": 1}, "mean_difference": 0.1, "mean_absolute_difference_as_percent_of_the_mean_size": 0.1, "mean_absolute_difference_in_changes_between_members_as_percent_of_their_mean_size": null}, "PBEsol against r²SCAN": {"on_each_member's_sign": {"agree": 2, "disagree": 0}, "on_each_pair's_order": {"agree": 0, "disagree": 0, "too_close_to_tell": 1}, "mean_difference": -0.015, "mean_absolute_difference_as_percent_of_the_mean_size": 0.0, "mean_absolute_difference_in_changes_between_members_as_percent_of_their_mean_size": null}}}, {"quantity": "shift from free BCl3's B bonded to 3 Cl, in eV", "methods_and_checks": ["Plane-wave PAW DFT in VASP 6.6.1, as the difference of total energies with and without a core hole, corrected on a surface for the hole's periodic images. Each functional takes the same structure, which r²SCAN+rVV10 in our DFT code relaxed, mostly from a learned potential's proposal. Each element's binding energies are tied to one measured line, so the functionals' agreement on their size shows little, and it's their changes between members that test them. The runs have a frozen core, and on our test molecules r²SCAN's 2p shifts of Al, Si, P and S were on average 6 to 7% larger than all-electron PySCF's, by up to 0.6 eV, and some metals' were off by as large a share or more. A small shift whose initial- and final-state parts nearly cancel can be off by a larger one. A member with unlike atoms of an element gives the sort that its note names. Unless the quantity names an element, that atom can be of another element from one member to the next, as the one that binds comes first. Outside metals each face has its own zero, its vacuum level, so a change of binding energy between faces includes that of their potentials, and spectra wouldn't show it as it stands. Members can differ in their site and coverage, and their own records have the known errors."], "members": [{"member": "bare TiN(100)", "note": "1s of B in BCl3, bonded to 3 Cl, and to N of the surface; counted from free BCl3's B bonded to 3 Cl; its sort is unchecked against measurements", "r²SCAN": -4.34, "RPBE": -4.34, "PBEsol": -4.16}, {"member": "bare cubic TaN(100), distorted", "note": "1s of B in BCl3, bonded to 3 Cl, and to N of the surface; counted from free BCl3's B bonded to 3 Cl; its own record has a doubt; its sort is unchecked against measurements. Here the slab is probably too thin or too distorted, so Ta's lines may be off by 0.8 eV, which can be most of a shift, and others are less sure.", "r²SCAN": -3.7, "RPBE": -3.68, "PBEsol": -3.5}], "agreement": {"margin": 0.1, "all methods": {"on_each_member's_sign": {"agree": 2, "disagree": 0}, "on_each_pair's_order": {"agree": 1, "disagree": 0}}, "RPBE against r²SCAN": {"on_each_member's_sign": {"agree": 2, "disagree": 0}, "on_each_pair's_order": {"agree": 1, "disagree": 0}, "mean_difference": 0.01, "mean_absolute_difference_as_percent_of_the_mean_size": 0.2, "mean_absolute_difference_in_changes_between_members_as_percent_of_their_mean_size": 3.1}, "PBEsol against r²SCAN": {"on_each_member's_sign": {"agree": 2, "disagree": 0}, "on_each_pair's_order": {"agree": 1, "disagree": 0}, "mean_difference": 0.19, "mean_absolute_difference_as_percent_of_the_mean_size": 4.7, "mean_absolute_difference_in_changes_between_members_as_percent_of_their_mean_size": 3.1}}}, {"quantity": "Cl 2p3/2 binding energy from the Fermi level, in eV", "methods_and_checks": ["Plane-wave PAW DFT in VASP 6.6.1, as the difference of total energies with and without a core hole, corrected on a surface for the hole's periodic images. Each functional takes the same structure, which r²SCAN+rVV10 in our DFT code relaxed, mostly from a learned potential's proposal. Each element's binding energies are tied to one measured line, so the functionals' agreement on their size shows little, and it's their changes between members that test them. The runs have a frozen core, and on our test molecules r²SCAN's 2p shifts of Al, Si, P and S were on average 6 to 7% larger than all-electron PySCF's, by up to 0.6 eV, and some metals' were off by as large a share or more. A small shift whose initial- and final-state parts nearly cancel can be off by a larger one. A member with unlike atoms of an element gives the sort that its note names. Unless the quantity names an element, that atom can be of another element from one member to the next, as the one that binds comes first. Outside metals each face has its own zero, its vacuum level, so a change of binding energy between faces includes that of their potentials, and spectra wouldn't show it as it stands. Members can differ in their site and coverage, and their own records have the known errors."], "members": [{"member": "bare TiN(100)", "note": "2p3/2 of Cl in BCl3, bonded to B, and to Ti of the surface; its sort is unchecked against measurements", "r²SCAN": 200.17, "RPBE": 200.07, "PBEsol": 200.04}, {"member": "bare cubic TaN(100), distorted", "note": "2p3/2 of Cl in BCl3, bonded to B, and to Ta of the surface; its own record has a doubt; its sort is unchecked against measurements. Here the slab is probably too thin or too distorted, so Ta's lines may be off by 0.8 eV, which can be most of a shift, and others are less sure.", "r²SCAN": 200.43, "RPBE": 200.39, "PBEsol": 200.33}], "agreement": {"margin": 0.1, "all methods": {"on_each_member's_sign": {"agree": 2, "disagree": 0}, "on_each_pair's_order": {"agree": 1, "disagree": 0}}, "RPBE against r²SCAN": {"on_each_member's_sign": {"agree": 2, "disagree": 0}, "on_each_pair's_order": {"agree": 1, "disagree": 0}, "mean_difference": -0.07, "mean_absolute_difference_as_percent_of_the_mean_size": 0.0, "mean_absolute_difference_in_changes_between_members_as_percent_of_their_mean_size": 23.1}, "PBEsol against r²SCAN": {"on_each_member's_sign": {"agree": 2, "disagree": 0}, "on_each_pair's_order": {"agree": 1, "disagree": 0}, "mean_difference": -0.115, "mean_absolute_difference_as_percent_of_the_mean_size": 0.1, "mean_absolute_difference_in_changes_between_members_as_percent_of_their_mean_size": 11.5}}}, {"quantity": "shift from free BCl3's Cl bonded to B, in eV", "methods_and_checks": ["Plane-wave PAW DFT in VASP 6.6.1, as the difference of total energies with and without a core hole, corrected on a surface for the hole's periodic images. Each functional takes the same structure, which r²SCAN+rVV10 in our DFT code relaxed, mostly from a learned potential's proposal. Each element's binding energies are tied to one measured line, so the functionals' agreement on their size shows little, and it's their changes between members that test them. The runs have a frozen core, and on our test molecules r²SCAN's 2p shifts of Al, Si, P and S were on average 6 to 7% larger than all-electron PySCF's, by up to 0.6 eV, and some metals' were off by as large a share or more. A small shift whose initial- and final-state parts nearly cancel can be off by a larger one. A member with unlike atoms of an element gives the sort that its note names. Unless the quantity names an element, that atom can be of another element from one member to the next, as the one that binds comes first. Outside metals each face has its own zero, its vacuum level, so a change of binding energy between faces includes that of their potentials, and spectra wouldn't show it as it stands. Members can differ in their site and coverage, and their own records have the known errors."], "members": [{"member": "bare TiN(100)", "note": "2p3/2 of Cl in BCl3, bonded to B, and to Ti of the surface; counted from free BCl3's Cl bonded to B; its sort is unchecked against measurements", "r²SCAN": -4.0, "RPBE": -4.09, "PBEsol": -3.92}, {"member": "bare cubic TaN(100), distorted", "note": "2p3/2 of Cl in BCl3, bonded to B, and to Ta of the surface; counted from free BCl3's Cl bonded to B; its own record has a doubt; its sort is unchecked against measurements. Here the slab is probably too thin or too distorted, so Ta's lines may be off by 0.8 eV, which can be most of a shift, and others are less sure.", "r²SCAN": -3.17, "RPBE": -3.21, "PBEsol": -3.04}], "agreement": {"margin": 0.1, "all methods": {"on_each_member's_sign": {"agree": 2, "disagree": 0}, "on_each_pair's_order": {"agree": 1, "disagree": 0}}, "RPBE against r²SCAN": {"on_each_member's_sign": {"agree": 2, "disagree": 0}, "on_each_pair's_order": {"agree": 1, "disagree": 0}, "mean_difference": -0.065, "mean_absolute_difference_as_percent_of_the_mean_size": 1.8, "mean_absolute_difference_in_changes_between_members_as_percent_of_their_mean_size": 6.0}, "PBEsol against r²SCAN": {"on_each_member's_sign": {"agree": 2, "disagree": 0}, "on_each_pair's_order": {"agree": 1, "disagree": 0}, "mean_difference": 0.105, "mean_absolute_difference_as_percent_of_the_mean_size": 2.9, "mean_absolute_difference_in_changes_between_members_as_percent_of_their_mean_size": 6.0}}}, {"quantity": "shift from the substrate's own line, of a surface atom that the species has changed, in eV", "methods_and_checks": ["Plane-wave PAW DFT in VASP 6.6.1, as the difference of total energies with and without a core hole, corrected on a surface for the hole's periodic images. Each functional takes the same structure, which r²SCAN+rVV10 in our DFT code relaxed, mostly from a learned potential's proposal. Each element's binding energies are tied to one measured line, so the functionals' agreement on their size shows little, and it's their changes between members that test them. The runs have a frozen core, and on our test molecules r²SCAN's 2p shifts of Al, Si, P and S were on average 6 to 7% larger than all-electron PySCF's, by up to 0.6 eV, and some metals' were off by as large a share or more. A small shift whose initial- and final-state parts nearly cancel can be off by a larger one. A member with unlike atoms of an element gives the sort that its note names. Unless the quantity names an element, that atom can be of another element from one member to the next, as the one that binds comes first. Outside metals each face has its own zero, its vacuum level, so a change of binding energy between faces includes that of their potentials, and spectra wouldn't show it as it stands. Members can differ in their site and coverage, and their own records have the known errors."], "members": [{"member": "bare TiN(100)", "note": "2p3/2 of surface Ti bonded to 5 N, and to Cl of the species; its sort is unchecked against measurements", "r²SCAN": 0.05, "RPBE": 0.03, "PBEsol": 0.03}, {"member": "bare cubic TaN(100), distorted", "note": "4f7/2 of surface Ta bonded to 5 N, and to Cl of the species; its own record has a doubt; its sort is unchecked against measurements. Here the slab is probably too thin or too distorted, so Ta's lines may be off by 0.8 eV, which can be most of a shift, and others are less sure.", "r²SCAN": -0.15, "RPBE": -0.18, "PBEsol": -0.18}], "agreement": {"margin": 0.1, "all methods": {"on_each_member's_sign": {"agree": 1, "disagree": 0, "too_close_to_tell": 1}, "on_each_pair's_order": {"agree": 1, "disagree": 0}}, "RPBE against r²SCAN": {"on_each_member's_sign": {"agree": 1, "disagree": 0, "too_close_to_tell": 1}, "on_each_pair's_order": {"agree": 1, "disagree": 0}, "mean_difference": -0.025, "mean_absolute_difference_as_percent_of_the_mean_size": null, "mean_absolute_difference_in_changes_between_members_as_percent_of_their_mean_size": 5.0}, "PBEsol against r²SCAN": {"on_each_member's_sign": {"agree": 1, "disagree": 0, "too_close_to_tell": 1}, "on_each_pair's_order": {"agree": 1, "disagree": 0}, "mean_difference": -0.025, "mean_absolute_difference_as_percent_of_the_mean_size": null, "mean_absolute_difference_in_changes_between_members_as_percent_of_their_mean_size": 5.0}}}]}